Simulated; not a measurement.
{"material": "AlN with Sc on 33.3% of the cation sites, stress-free", "series": ["AlN with n Sc on cation sites, in a cell of 48 formula units, stress-free: the number n changes", "AlN with 16 X on cation sites, in a cell of 48 formula units, stress-free: the element X changes", "AlN with 16 Sc on cation sites, in a cell of 48 formula units, stress-free: the dopants' arrangement changes"], "method": "Plane-wave PAW DFT in our DFT code, with static nuclei, in a neutral periodic cell of 48 formula units, Al32Sc16N48. Structures were searched with the learned potential PET-MAD, which also proposed the steps, and relaxed on r²SCAN+rVV10's forces at the k-point (¼, ¼, ¼). Values in r²SCAN, PBEsol and LDA are each relaxed again in that functional, on its own lattice, and HSE06's are single points on the r²SCAN+rVV10 structures. Energies, gaps and charges are taken on four k-points that include Γ, after a search for lower electronic states, which also tries spin in the main method, and in the others if the gap is narrow. A gap is between the last filled and the first empty level there, a defect's included. The smooth cutoff is centred at 570 eV, or 510 eV in HSE06. The cell's size and c/a are free, and it keeps its hexagonal or cubic shape. The cations are in one fixed quasi-random arrangement. Coordinations are Hoppe's effective ones, with their weighted bond lengths. The layered structure is the wurtzite's own cell, relaxed with each column's mean buckling held at zero, so it needn't be a minimum. Rock salt and zinc blende have a quasi-random arrangement of their own. Two cells' levels are lined up by the mean electrostatic potential at their N atoms. There is no vibrational, surface or interface energy.", "known_errors": ["The checks against measurements give mean differences, for r²SCAN+rVV10 unless another method is named. Our marks were set beforehand. A value's is in brackets, and changes between compositions or stresses have to be within 50% of their size, with 80% going the right way.", "The lattice constant a, against AlScN and GaScN films: 0.8% off on 13 values (mark 1%); the changes are 31% off; 9 of 9 go the right way. This met our marks.", "The ratio c/a, against AlScN, AlBN, GaScN and ZnMgO films: 0.9% off on 20 values (mark 1.5%); the changes are 33% off; 12 of 12 go the right way. This met our marks.", "The HSE06 gap, against AlScN, AlBN, AlYN and ZnMgO films: 12% off on 13 values (mark 10%); the changes are 39% off; 7 of 8 go the right way. This missed our marks.", "The dopant's share past which rock salt is lower than wurtzite, against where it first appears in films: 33% off on 4 values (mark 25%). This missed our marks. It's 49% against 35 to 40% in AlScN, 37% against 58% in ZnMgO, and 19% against 30% in AlCrN.", "Other dopants weren't checked, nor the effects of vacancies or strain.", "VASP's r²SCAN+rVV10 differs by 1% on 7 energies (of 339 meV per formula unit on average).", "In undoped crystals, on 33 energies (of 350 meV per formula unit on average), the differences from the RPA are 3% for r²SCAN+rVV10, 5% for r²SCAN, 9% for PBEsol, 6% for LDA and 4% for HSE06.", "A doped cell's stress-free phases are searched twice, the second time harder. So a lower form may remain.", "Another quasi-random arrangement of the dopants changed 36 energies between phases by 5% on average, and 27 meV per formula unit at most."], "energy_over_the_wurtzite_phase_meV_per_formula_unit": {"layered hexagonal (held flat)": {"r²SCAN+rVV10": 75.6, "r²SCAN": 86.3, "PBEsol": 40.7, "LDA": 31.0, "HSE06": 74.1, "methods_agree_on_the_sign": "yes"}, "rock salt": {"r²SCAN+rVV10": 101.9, "r²SCAN": 147.4, "PBEsol": 26.4, "LDA": 3.3, "HSE06": 109.0, "methods_agree_on_the_sign": "yes"}, "zinc blende": {"r²SCAN+rVV10": 103.6, "r²SCAN": 102.1, "PBEsol": 98.9, "LDA": 103.2, "HSE06": 106.9, "methods_agree_on_the_sign": "yes"}}, "lowest_of_these": {"r²SCAN+rVV10": "wurtzite", "r²SCAN": "wurtzite", "PBEsol": "wurtzite", "LDA": "wurtzite", "HSE06": "wurtzite"}, "changes": {"from": "AlN, stress-free", "the layered hexagonal (held flat) phase's energy over the wurtzite phase's, in meV per formula unit": {"r²SCAN+rVV10": -141.8, "r²SCAN": -141.1, "PBEsol": -144.0, "LDA": -150.2, "HSE06": -141.8, "methods_agree_on_the_sign": "yes"}, "the rock salt phase's energy over the wurtzite phase's, in meV per formula unit": {"r²SCAN+rVV10": -199.0, "r²SCAN": -194.8, "PBEsol": -182.3, "LDA": -190.7, "HSE06": -181.4, "methods_agree_on_the_sign": "yes"}, "the zinc blende phase's energy over the wurtzite phase's, in meV per formula unit": {"r²SCAN+rVV10": 55.7, "r²SCAN": 53.8, "PBEsol": 54.4, "LDA": 58.1, "HSE06": 54.6, "methods_agree_on_the_sign": "yes"}, "the wurtzite phase's gap, in eV": {"r²SCAN+rVV10": -1.19, "r²SCAN": -1.15, "PBEsol": -0.92, "LDA": -1.28, "HSE06": -1.05, "methods_agree_on_the_sign": "yes"}, "the wurtzite phase's last filled and first empty levels, in eV": {"HSE06": [-0.02, -1.07]}}, "phases": {"wurtzite": {"search": "PET-MAD relaxed 51 starts, of which 51 kept this phase, and r²SCAN+rVV10 refined 2.", "r²SCAN+rVV10": {"a_A": 3.262, "c_A": 4.996, "c_over_a": 1.532, "mean_u": 0.3949, "least_and_most_buckling_of_a_column_A": [0.34, 0.62], "volume_per_cation_site_A3": 23.01, "by_element": {"Al": {"coordination": 4.0, "bond_A": 1.907, "bader_charge_e": 2.49}, "Sc": {"coordination": 4.0, "bond_A": 2.074, "bader_charge_e": 1.88}, "N": {"coordination": 3.8, "bond_A": 1.945, "bader_charge_e": -2.29}}}, "r²SCAN": {"a_A": 3.264, "c_A": 5.015}, "PBEsol": {"a_A": 3.268, "c_A": 4.976}, "LDA": {"a_A": 3.246, "c_A": 4.92}, "gap_eV": {"r²SCAN+rVV10": 3.7, "r²SCAN": 3.75, "PBEsol": 3.19, "LDA": 3.14, "HSE06": 4.58}}, "layered hexagonal (held flat)": {"r²SCAN+rVV10": {"a_A": 3.428, "c_A": 4.282, "c_over_a": 1.249, "mean_u": 0.5, "least_and_most_buckling_of_a_column_A": [0.0, 0.0], "volume_per_cation_site_A3": 21.79, "by_element": {"Al": {"coordination": 4.6, "bond_A": 1.976, "bader_charge_e": 2.51}, "Sc": {"coordination": 4.9, "bond_A": 2.108, "bader_charge_e": 1.88}, "N": {"coordination": 4.6, "bond_A": 2.013, "bader_charge_e": -2.3}}}, "r²SCAN": {"a_A": 3.433, "c_A": 4.289}, "PBEsol": {"a_A": 3.434, "c_A": 4.27}, "LDA": {"a_A": 3.407, "c_A": 4.23}, "gap_eV": {"r²SCAN+rVV10": 1.88, "r²SCAN": 1.9, "PBEsol": 1.48, "LDA": 1.42, "HSE06": 2.72}, "last_filled_and_first_empty_levels'_shifts_from_the_wurtzite_phase_eV": {"HSE06": [1.32, -0.53]}}, "rock salt": {"search": "PET-MAD relaxed 51 starts, of which 51 kept this phase, and r²SCAN+rVV10 refined 2.", "r²SCAN+rVV10": {"a_A": 4.212, "volume_per_cation_site_A3": 18.68, "by_element": {"Al": {"coordination": 5.9, "bond_A": 2.068, "bader_charge_e": 2.52}, "Sc": {"coordination": 5.9, "bond_A": 2.161, "bader_charge_e": 1.89}, "N": {"coordination": 5.8, "bond_A": 2.095, "bader_charge_e": -2.31}}}, "r²SCAN": {"a_A": 4.218}, "PBEsol": {"a_A": 4.211}, "LDA": {"a_A": 4.176}, "gap_eV": {"r²SCAN+rVV10": 1.71, "r²SCAN": 1.73, "PBEsol": 1.22, "LDA": 1.15, "HSE06": 2.5}, "last_filled_and_first_empty_levels'_shifts_from_the_wurtzite_phase_eV": {"HSE06": [1.13, -0.94]}}, "zinc blende": {"search": "PET-MAD relaxed 51 starts, of which 51 kept this phase, and r²SCAN+rVV10 refined 2.", "r²SCAN+rVV10": {"a_A": 4.531, "volume_per_cation_site_A3": 23.25, "by_element": {"Al": {"coordination": 4.0, "bond_A": 1.91, "bader_charge_e": 2.48}, "Sc": {"coordination": 4.0, "bond_A": 2.073, "bader_charge_e": 1.86}, "N": {"coordination": 3.8, "bond_A": 1.949, "bader_charge_e": -2.28}}}, "r²SCAN": {"a_A": 4.537}, "PBEsol": {"a_A": 4.532}, "LDA": {"a_A": 4.495}, "gap_eV": {"r²SCAN+rVV10": 3.29, "r²SCAN": 3.32, "PBEsol": 2.8, "LDA": 2.8, "HSE06": 4.07}, "last_filled_and_first_empty_levels'_shifts_from_the_wurtzite_phase_eV": {"HSE06": [-0.19, -0.7]}}}, "r²SCAN+rVV10_structure_of_the_wurtzite_phase": {"cell_A": [[9.785, 0.0, 0.0], [0.0, 11.298, 0.0], [0.0, 0.0, 9.992]], "fractional_positions": {"Al": "0.9988 0.0102 0.0014; 0.1657 0.2441 0.0011; 0.9976 0.1606 0.2521; 0.9935 0.0070 0.5043; 0.1532 0.2534 0.5024; 0.9946 0.1697 0.7527; 0.1624 0.4130 0.7541; 0.9930 0.6715 0.2591; 0.1572 0.9246 0.2567; 0.9909 0.4959 0.5101; 0.9948 0.6687 0.7453; 0.1594 0.9210 0.7506; 0.3325 0.1684 0.2617; 0.5068 0.4079 0.2595; 0.5104 0.2479 0.4997; 0.3389 0.4953 0.0076; 0.5027 0.7468 0.9986; 0.5101 0.9195 0.2588; 0.5134 0.7503 0.5059; 0.5056 0.9121 0.7463; 0.8329 0.2464 0.9998; 0.6704 0.1610 0.2583; 0.6742 0.9982 0.5048; 0.8328 0.2487 0.5048; 0.6744 0.1641 0.7476; 0.8309 0.4130 0.7514; 0.6603 0.4975 0.9987; 0.8371 0.9209 0.2582; 0.6764 0.5014 0.5060; 0.8298 0.7512 0.5066; 0.6729 0.6678 0.7521; 0.8391 0.9215 0.7470", "Sc": "0.1596 0.4111 0.2393; 0.9962 0.4976 0.9833; 0.1598 0.7555 0.0008; 0.1585 0.7541 0.4920; 0.3340 0.9982 0.0037; 0.5018 0.2528 0.0010; 0.3367 0.9984 0.4854; 0.3292 0.1646 0.7347; 0.5050 0.4173 0.7392; 0.3383 0.6718 0.2410; 0.3313 0.4947 0.4872; 0.3332 0.6686 0.7480; 0.6700 0.9996 0.9948; 0.8311 0.4122 0.2472; 0.8327 0.7561 0.9926; 0.6696 0.6678 0.2466", "N": "0.9971 0.0020 0.1934; 0.1650 0.2307 0.1924; 0.9939 0.1677 0.4433; 0.1443 0.4126 0.4459; 0.9993 0.0075 0.6933; 0.1471 0.2560 0.6916; 0.9990 0.1724 0.9436; 0.1805 0.4075 0.9517; 0.9944 0.5168 0.1893; 0.1532 0.7602 0.2160; 0.9815 0.6569 0.4508; 0.1481 0.9297 0.4428; 0.9973 0.4990 0.7074; 0.1525 0.7580 0.7035; 0.9977 0.6680 0.9310; 0.1540 0.9294 0.9409; 0.3365 0.0004 0.2243; 0.5025 0.2431 0.2132; 0.3304 0.1850 0.4559; 0.5204 0.4110 0.4525; 0.3338 0.9828 0.6969; 0.5157 0.2405 0.6895; 0.3256 0.1695 0.9425; 0.4981 0.4260 0.9450; 0.3465 0.4881 0.2053; 0.5061 0.7677 0.1860; 0.3481 0.6762 0.4532; 0.5218 0.9096 0.4470; 0.3179 0.4933 0.6932; 0.5170 0.7513 0.6941; 0.3392 0.6596 0.9661; 0.5009 0.9025 0.9344; 0.6709 0.0005 0.2057; 0.8335 0.2343 0.1906; 0.6721 0.1621 0.4488; 0.8323 0.4124 0.4569; 0.6709 0.9993 0.6974; 0.8335 0.2495 0.6946; 0.6764 0.1711 0.9356; 0.8158 0.4072 0.9441; 0.6543 0.4915 0.1883; 0.8439 0.7623 0.2009; 0.6713 0.6646 0.4544; 0.8366 0.9169 0.4510; 0.6838 0.5087 0.6941; 0.8333 0.7551 0.6999; 0.6581 0.6588 0.9449; 0.8486 0.9287 0.9342"}}, "run_times": ["one phase's search with PET-MAD, and its r²SCAN+rVV10 relaxations in our DFT code, 3 runs (96 atoms): 136 to 167 s each on 4 vCPUs (AMD EPYC).", "one phase's search with PET-MAD, and its r²SCAN+rVV10 relaxations in our DFT code, 3 runs (96 atoms): 112 to 140 s each on 8 vCPUs (AMD EPYC).", "one route's r²SCAN+rVV10 relaxations and elastic bands in our DFT code, with starts and steps from PET-MAD (96 atoms): 696 s on 4 vCPUs (AMD EPYC).", "r²SCAN+rVV10 single points in our DFT code, with a search for lower electronic states and Bader charges (96 atoms): 371 s on 16 vCPUs (AMD EPYC).", "the phases, bands and saddle relaxed again in r²SCAN, in our DFT code, with steps from PET-MAD (96 atoms): 456 s on 8 vCPUs (AMD EPYC).", "r²SCAN single points in our DFT code, with a search for lower electronic states (96 atoms): 157 s on 16 vCPUs (AMD EPYC).", "the phases, bands and saddle relaxed again in PBEsol, in our DFT code, with steps from PET-MAD (96 atoms): 428 s on 8 vCPUs (AMD EPYC).", "PBEsol single points in our DFT code, with a search for lower electronic states (96 atoms): 54 s on 16 vCPUs (AMD EPYC).", "the phases, bands and saddle relaxed again in LDA, in our DFT code, with steps from PET-MAD (96 atoms): 474 s on 8 vCPUs (AMD EPYC).", "LDA single points in our DFT code, with a search for lower electronic states (96 atoms): 39 s on 16 vCPUs (AMD EPYC).", "HSE06 single points in our DFT code, with a search for lower electronic states (96 atoms): 45 s on one H200."]}